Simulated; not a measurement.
{"formula": "La6NiRu2Cl3", "space_group": "C2/m", "property": "relaxed structure and formation energy", "method": {"name": "r²SCAN+rVV10", "program": "dft"}, "notes": ["A learned potential took the relaxation's first steps, and DFT finished it. No distortion of lower symmetry was looked for, except any that an order of spins or orbitals brings, so the crystal may be unstable against one.", "The hull is built from a list of measured and predicted phases of these elements, in the same method. Most of those were relaxed by a learned potential and then loosely by DFT, which in a few left the potential's cell as it was.", "In our tests the cohesive energies of 22 transition metals missed by 0.4 eV per atom on average, and a compound carries its elements' errors in proportion.", "The states at the Fermi level are averaged over about 0.1 eV.", "A label such as La1 counts that element's sites, in the structure's order.", "Our list of phases has no other structure of this formula, so none was compared."], "values": {"formation_energy_eV_per_atom": -1.191, "energy_above_hull_meV_per_atom": 0, "cohesive_energy_eV_per_atom": 5.16, "band_gap_eV": 0.0, "states_at_fermi_level_per_eV_per_atom": 0.36, "unenhanced_sommerfeld_coefficient_mJ_per_K2_per_mol_of_atoms": 0.84, "density_g_per_cm3": 6.12, "volume_Å3_per_atom": 27.17, "magnetic_order": "none", "dimensions_of_bonding": 3, "is_polar": false, "nearest_neighbours_Å": {"La–Ru": 2.81, "La–Ni": 2.85, "La–Cl": 3.2}, "neighbours": {"La1": "2 Ru at 2.81 Å, 1 Ni at 2.85 Å and 3 Cl (1 at 3.21 and 2 at 3.26 Å)", "La2": "2 Ru at 2.81 Å, 1 Ni at 2.85 Å and 3 Cl (1 at 3.20 and 2 at 3.25 Å)", "Ni": "6 La at 2.85 Å [octahedron]", "Ru": "6 La at 2.81 Å [octahedron]", "Cl1": "6 La (2 at 3.21 and 4 at 3.25 Å) [ClLa₆ octahedron, angles 77 to 103°]", "Cl2": "6 La (2 at 3.20, 2 at 3.25 and 2 at 3.26 Å) [ClLa₆ octahedron, angles 77 to 104°]"}, "shortest_distances_of_other_pairs_Å": {"La–La": 3.88}, "lowest_mixture_of_other_formulas": [{"formula": "La3RuCl3", "space_group": "Pnma", "share_of_atoms": 0.467, "formation_energy_eV_per_atom": -1.823, "structure_is_by_analogy": true}, {"formula": "La2Ru", "space_group": "Pnma", "share_of_atoms": 0.3, "formation_energy_eV_per_atom": -0.296, "structure_is_from": "OQMD"}, {"formula": "La2Ni2Cl", "space_group": "R-3m", "share_of_atoms": 0.167, "formation_energy_eV_per_atom": -1.005, "structure_is_from": "our own calculations"}, {"formula": "La2NiCl", "space_group": "I4_1/amd", "share_of_atoms": 0.067, "formation_energy_eV_per_atom": -1.168, "structure_is_by_analogy": true}], "energy_above_that_mixture_meV_per_atom": -6}, "structure": {"cell": {"a": 7.045, "b": 12.194, "c": 7.943, "beta": 107.15}, "sites": [["La", "4i", 0.2688, 0, 0.7931], ["La", "8j", 0.2374, 0.1686, 0.2063], ["Ni", "2a", 0, 0, 0], ["Ru", "4g", 0, 0.3336, 0], ["Cl", "2d", 0, 0.5, 0.5], ["Cl", "4h", 0, 0.1691, 0.5]], "relaxed_in": "r²SCAN+rVV10", "before_relaxation": {"source": "a calculated one from the Alexandria database", "space_group": "C2/m", "cell": {"a": 7.117, "b": 12.327, "c": 8.063, "beta": 107.1}, "sites": [["La", "4i", 0.2701, 0, 0.7961], ["La", "8j", 0.2368, 0.169, 0.204], ["Ni", "2a", 0, 0, 0], ["Ru", "4g", 0, 0.3336, 0], ["Cl", "2d", 0, 0.5, 0.5], ["Cl", "4h", 0, 0.1695, 0.5]]}}, "notes_on_the_results": {"notes": ["Through its 3 Cl, each La shares edges with 3 La, and corners with 9 La (La–Cl–La 77 to 180°). That count leaves out Ni and Ru.", "The formation energy is relative to double hcp La, ferromagnetic fcc Ni, hcp Ru and Cl₂ molecules.", "No lower state came from starting with parallel spins."], "on_the_method": {"known_error": "On compounds with a large volume per atom in our tests, it missed measured formation enthalpies by 0.06 eV per atom and volumes by 1.7% on average. Its competing phases and elements may have used any of our builds. Put on one zero, their energies agreed within 0.13 meV per atom in nine of ten, but about one magnetic run in fifty ended in another state."}}, "run_times": {"relaxation_and_ground_state": ["The learned potential PET-OMat, first guess at the structure, which DFT may not use (12 atoms): 11 s on 4 vCPUs (AMD EPYC).", "r²SCAN+rVV10 single point (12 atoms, 30 k-points, spin-polarised): 50 s on 4 vCPUs (Intel Xeon).", "r²SCAN+rVV10 single point, 4 runs (12 atoms): from 8 s (100 k-points, spin-polarised, light settings) to 20 s (294 k-points) on 16 vCPUs, summing to 55 s.", "r²SCAN+rVV10 relaxation (12 atoms, 108 k-points, 4 steps): 16 s on 16 vCPUs (Intel Xeon).", "r²SCAN+rVV10 single point with band energies (12 atoms, 180 k-points, bands at 219 k-points): 37 s on 16 vCPUs (Intel Xeon).", "Together these used 33 vCPU-minutes."]}}